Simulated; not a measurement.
{"formula": "CrP2S6", "space_group": "R3", "property": "lattice thermal conductivity", "of": {"temperature_K": 300}, "method": {"name": "the phonons' Boltzmann equation with three-phonon, four-phonon and isotope scattering but none by electrons or spins, and wave-like tunnelling between branches, on forces from r²SCAN+rVV10", "program": "The DFT code, phono3py 4.13 and FourPhonon 1.3, with our own scripts for the force constants", "known_error": "In our test on six metals, against the lattice's part in published calculations that have the electrons' scattering, three came within 15% and three were about 2 to 4 times too high, and four carbides and nitrides that we checked for their high values were 4 to 9 times too high."}, "notes": ["The crystal is taken as perfectly ordered, and any mixing of its elements on one kind of site, as in a solid solution, would usually lower the conductivity, and greatly if their masses differ widely.", "The conductivity is a mean over directions, for the perfect lattice as it is at 0 K, whether or not that survives to this temperature.", "The force constants were fitted to the forces in 158 randomly displaced supercells, without the long-range forces of Born charges, which need a gap.", "Across weak bonds the value is the least sure: in three layered crystals, other random supercells moved it by 11 to 24%, and the ratio of the best direction to the worst by up to 37%.", "The forces are those of the ferromagnetic state that was calculated, at 0 K. Heat that the spins carry is left out, and so is their scattering of phonons. That scattering would lower the lattice's part, above all where the spins are disordered.", "The strongest bonds set the cubic forces' share, which says little of a loosely held atom.", "The carriers' medians are weighted by the heat that each mode carries, and that of the free path needn't be the product of the other two. These medians follow whichever modes still carry the heat, so more scattering can raise them.", "The carriers' speed along a direction is only its part that way, and the figures that name no direction are of the mean.", "Branches are counted from the lowest at each wavevector.", "The phonons' mesh has 1,089 wavevectors, and a listed mode's share of the heat is that of all its equivalent wavevectors together. The modes nearest Γ also stand for the longer waves that the mesh misses, so their shares, and those of the lowest frequencies, depend on the mesh.", "Tunnelling between branches is in the conductivity, and is left out of the shares of the heat and of the medians.", "The grains' walls are taken to scatter every phonon. The values by axis within one grain include tunnelling.", "An element's sites are numbered in the order in which the structure lists them.", "The heat capacity and the diffusivity too are the vibrations' alone.", "The supercells' electrons are smeared by 0.2 eV, which weakens any anomaly that comes from the Fermi surface.", "Wavevectors q are in the reciprocal axes of the conventional cell.", "The remaining notes are on the crystal's structure and ground state.", "Without a U, r²SCAN+rVV10 can turn an insulating sulfide or selenide with moments into a metal, as r²SCAN did GaV₄S₈ in our tests, though most such metals had no gap in HSE06 either.", "r²SCAN+rVV10 can give a metal moments that are too large, or that the real one lacks, and can choose the wrong order."], "caution": "Some of these results are doubtful; see the notes after them.", "structure": {"cell": {"a": 5.848, "c": 18.893}, "sites": [["Cr", "3a", 0, 0, 0], ["P", "3a", 0, 0, 0.2754], ["P", "3a", 0, 0, 0.3909], ["S", "9b", 0.0146, 0.3576, 0.7499], ["S", "9b", 0.0154, 0.6569, 0.5834]], "relaxed_in": "r²SCAN+rVV10", "starting_structure": "a calculated one from the Alexandria database"}, "values": {"conductivity_W_per_m_K": 8.2, "conductivity_by_axis_W_per_m_K": {"a": 11, "b": 11, "c": 2.0}, "isotopically_pure_conductivity_W_per_m_K": 8.3, "conductivity_in_100_nm_grains_W_per_m_K": 4.8, "conductivity_by_axis_within_one_100_nm_grain_W_per_m_K": {"a": 6.7, "b": 6.7, "c": 1.1}, "frequency_below_which_heat_is_carried_in_100_nm_grains_cm-1": {"50%": 68, "90%": 160}, "percent_of_heat_by_the_lowest_three_branches_in_100_nm_grains": 82, "lattice_thermal_diffusivity_mm2_per_s": 4.8, "isochoric_heat_capacity_MJ_per_m3_K": 1.7, "heat_carriers": {"median_free_path_nm": 55, "median_speed_km_per_s": 2.9, "median_lifetime_ps": 16, "percent_of_heat_capacity_that_carries_half_the_heat": 1.6}, "heat_carriers_along_the_best_direction": {"median_speed_km_per_s": 2.5, "median_lifetime_ps": 14, "percent_of_heat_capacity_that_carries_half_the_heat": 0.98}, "heat_carriers_along_the_worst_direction": {"median_speed_km_per_s": 1.6, "median_lifetime_ps": 30, "percent_of_heat_capacity_that_carries_half_the_heat": 0.22}, "frequency_below_which_heat_is_carried_cm-1": {"50%": 57, "90%": 120}, "percent_of_heat_by_frequency_cm-1": {"0 to 40": 36, "40 to 60": 20, "60 to 80": 16, "80 to 100": 12, "100 to 120": 6, "120 to 140": 2, "140 to 160": 1, "160 to 180": 2, "over 180": 4}, "percent_of_heat_by_branch": {"1": 20, "2": 28, "3": 40, "4": 2, "5": 1, "6": 1, "7 to 27": 8}, "modes_that_carry_the_most_heat": [{"branch": 3, "at": "q = (1/11, 0, 0)", "equivalent_wavevectors": 6, "frequency_cm-1": 34, "speed_km_per_s": 5.5, "lifetime_ps": 70, "percent_of_heat": 6.2}, {"branch": 3, "at": "q = (1/11, 0, 1/3)", "equivalent_wavevectors": 6, "frequency_cm-1": 36, "speed_km_per_s": 5.3, "lifetime_ps": 49, "percent_of_heat": 3.4}, {"branch": 3, "at": "q = (0, 1/11, 1/3)", "equivalent_wavevectors": 6, "frequency_cm-1": 35, "speed_km_per_s": 5.2, "lifetime_ps": 47, "percent_of_heat": 3.3}, {"branch": 2, "at": "q = (1/11, 0, 0)", "equivalent_wavevectors": 6, "frequency_cm-1": 20, "speed_km_per_s": 3.3, "lifetime_ps": 99, "percent_of_heat": 3.0}, {"branch": 3, "at": "q = (0, 0, 1/3)", "equivalent_wavevectors": 2, "frequency_cm-1": 20, "speed_km_per_s": 3.3, "lifetime_ps": 130, "percent_of_heat": 1.5}, {"branch": 2, "at": "q = (0, 1/11, 1/3)", "equivalent_wavevectors": 6, "frequency_cm-1": 23, "speed_km_per_s": 2.8, "lifetime_ps": 66, "percent_of_heat": 1.3}, {"branch": 1, "at": "q = (1/11, 0, 1/3)", "equivalent_wavevectors": 6, "frequency_cm-1": 21, "speed_km_per_s": 2.6, "lifetime_ps": 73, "percent_of_heat": 1.2}, {"branch": 3, "at": "q = (1/11, 1/11, 0)", "equivalent_wavevectors": 6, "frequency_cm-1": 57, "speed_km_per_s": 5.1, "lifetime_ps": 21, "percent_of_heat": 1.2}], "heat_capacity_weighted_anharmonic_linewidth_percent_of_frequency": 0.83, "cubic_forces_at_classical_thermal_displacements_percent_of_harmonic": 18, "four_phonon_percent_of_heat_carrying_phonons_scattering": 5, "tunnelling_percent_of_conductivity": 1}, "ground_state": {"method": "r²SCAN+rVV10", "program": "dft", "energy_above_hull_meV_per_atom": 79, "magnetic_order": "ferromagnetic"}, "notes_on_the_results": {"notes": ["Its phonons live so long that scattering by electrons, which is left out, may well dominate. So the conductivity may be several times too high, and fall too fast with temperature.", "In r²SCAN+rVV10 the crystal has no gap, or one of under 0.1 eV. Heat that electrons carry, which is most of a good metal's, is left out, and so is their scattering of phonons. In our test, InAs, InSb and black phosphorus, whose calculated gaps are under 0.1 eV, came within 13% of their measured conductivities. Cu, TiC and θ-TaN came within 15% of the lattice's part in published calculations that have that scattering, but W was 4 times as high. Al was about 2 to 3.5 times as high as published even without it. TiN, HfN, TaC and NbC, which were checked for their high values, were 4 to 9 times as high as published lattice parts.", "The conductivity would be 6% higher without four-phonon scattering, and 6% lower in the relaxation-time approximation.", "Our own correction for the longest sound waves, which phono3py's mesh samples poorly, gives 10% of the conductivity.", "By the fitted force constants, the lowest optical mode at Γ is 110 cm⁻¹, with 93% of its kinetic energy on S (47% on S2 and 46% on S1); and the lowest mode of the waves that double the cell, at q = (0, 0, 3/2), is 29 cm⁻¹, moving the atoms mostly perpendicular to c, with 62% of its kinetic energy on S (31% on S2 and 31% on S1), 21% on P (10% on P1 and 10% on P2) and 18% on Cr. Under 40 cm⁻¹ the fit can be off by tens of cm⁻¹, and can hide a weak instability. A mode can be low because its atoms are heavy, so these shares needn't show which atom is held most loosely.", "A separate calculation of its harmonic spectrum, by frozen waves, found no imaginary mode at its own wavevectors."]}, "run_times": {"this_property": ["Drawing of randomly displaced supercells: 1 s on 4 vCPUs (Intel Xeon).", "r²SCAN+rVV10 single point, 162 runs (spin-polarised): from 17 s (27 atoms, 36 k-points) to 86 s (45 atoms, 60 k-points) on 16 vCPUs (AMD EPYC), summing to 87 min.", "phono3py and FourPhonon, phonon Boltzmann transport with three-phonon scattering and randomly sampled four-phonon processes, after a fit of force constants to given forces (9 atoms, 1,089 three-phonon q-points): 4.0 min on 16 vCPUs (AMD EPYC).", "Together these used 24 vCPU-hours."]}}